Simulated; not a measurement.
{"film": "NiSi2", "face": "NiSi₂(111)", "precursor": "Ni(dmap)2", "co_reactants": ["SiHCl3", "H2"], "abbreviations": {"Hdmap": "1-dimethylamino-2-propanol, C5H13NO", "dmap": "1-dimethylamino-2-propoxide, C5H12NO"}, "about": "A calculated cycle of thermal atomic layer deposition (ALD), in growth on one face of the film itself, so it says nothing of nucleation on another material. Its values are calculated, and use a measurement only where they say so. The precursor and the process may never have been tried, and volatility wasn't calculated. * marks an adsorbed species, (g) a gas and (s) a solid. Formulas show which atoms are joined, and no multiple bonds.", "caveat": "In rev-vdW-DF2's tests of this slab with Cl, CO and an adatom, a finer k-mesh than the energies' moved an energy of adsorption by up to 0.02 eV (2.5%), a wider cell (where the site was the same) by 0.009 eV (1.1%), and more held layers by 0.01 eV (1.2%), where the percentages are of those energies' mean size.", "series": ["Thermal ALD on NiSi₂(111) with SiHCl3 and then H2, in which the metal's precursor changes", "Thermal ALD on NiSi₂(111) from Ni(dmap)2, in which the co-reactant changes", "Thermal ALD from Ni(dmap)2 and SiHCl3 and then H2, in which the film or its face changes"], "conditions": "Ni(dmap)2 at 10 Pa for 2 s, then SiHCl3 at 100 Pa for 10 s, then H2 at 100 Pa for 10 s, each followed by 5 s in vacuum.", "method": {"slab": "The slab was cut from the crystal at rev-vdW-DF2's lattice (a = 5.437 Å), and is 10.9 Å thick, with its lowest 50% of atoms held and Si outermost. In rev-vdW-DF2 it had the lowest surface energy of 18 endings of 9 low-index faces that aren't polar, each in its smallest cell, at chemical potentials midway between those of the film's equilibria with its two neighbouring solids.", "dft": "Plane-wave PAW DFT in our DFT code. Each adsorbed fragment and each step was calculated alone on a slab about 11 to 14 Å wide. Learned potentials proposed poses and paths, and rev-vdW-DF2 gave the structures and the adsorbates' harmonic vibrations. r²SCAN+rVV10, optB88-vdW and RPBE are single points on those. optB88-vdW is close kin to rev-vdW-DF2, so their agreement shows little. RPBE has no dispersion, and can leave a molecule unbound on those structures, which acts as a false barrier to its landing, so its kinetics means little for bulky precursors.", "network": "The steps were listed by rule: the loss of each ligand, the scissions of small fragments, chosen transfers of H and of ligands, and the ways to volatile products. A step outside that list may be faster. A metal complex or silane that any of our cycles doses is taken only in the pose in which it lands, even where a step makes it on the face. Some have a form that is lower by 0.2 to about 2 eV, so such a step can be far too slow. A larger ligand breaks down only by the one or two routes that a rough search with the learned potential PET-MAD found easiest, and takes H in one order. That choice matters: for one Ru precursor, adding other cycles' carbon fragments cut the growth 7 to 600 times, and the precursor's own deposition thousands of times.", "rates": "Harmonic transition-state theory, on the adsorbates' own modes less a saddle's lowest, with those under 50 cm⁻¹ raised to that, and ideal gases with their full entropy. There's no tunnelling, and equivalent paths count once. Diffusion and a molecule's landing in its adsorbed state are assumed to have no barrier. An atom joins or leaves a solid, with no barrier, as a bare adatom. On a flat face a lone one usually lies well above the solid, so the last ligand may leave more easily at a real step or island. A metal atom can also do so with one of the face's O, as at a kink, and in a further run with one halogen. Either can give etching, which may or may not be real. Where DFT's layers of a compound film's own elements, or of Al or Zn, gather into islands, atoms also pass straight between those and the solids, which can speed etching as well as growth, though a step's values are a lone adatom's. Other atoms first have to leave theirs.", "simulation": "Our own mean-field rate equations, with 15 sites a nm² and nothing fitted to measurements, ran from the clean face for up to 100 cycles. Residues can go on building up for thousands, so even a growth that isn't marked as still changing may later fall, or stop. By-products never return, one with a metal, Si or B but no C or H leaves no faster than its vapour pressure in that functional allows (where it isn't also a reactant, and the calculated solids and 100 Pa of O2 can make it up; RPBE's is often many powers of ten above the others', and can give false etching), and the face keeps its structure. In a cycle, residues stay on top and block the face, and a solid that their chemical potentials favour is only noted. The precursor was also run by itself, on the steps that all its cycles on this face share, and once more with its metal's carbides, nitrides, oxides and phosphides free to grow and one atomic layer of the film within reach. Any carbon of its own can also become graphite, with no barrier, in a third such run, and in no other. In those three its own O, and its N except on a nitride, are crowded as its other fragments are. No other solid has a surface of its own, so the model can miss the growth of an oxide that ends a real window. The cycles ended sooner only where they repeated exactly, or were very slow to integrate. Any others are marked as still changing if their deposit varied by over 5% plus 0.005 atoms a nm² in the last 30, unless they swing. A swing's mean can depend on the time steps. The metal and each calculated compound of the film's two elements can grow, with no barrier to nucleation or to mixing, though a bare metal atom reaches a compound only through its pure solid, and one atomic layer of the earlier film can react in each cycle, or in the whole of a reactant's run by itself. Many windows rest on that depth. Si or B that nothing takes up stays adsorbed, so its dose limits itself by assumption. Bare foreign adatoms that are under 1e-20 a site name no solid, unless the face also holds islands of them, or bare carbon chains.", "crowding": "A fragment's binding weakens as in DFT's layers of it, or of one with the same two or more atoms other than H, and steeply beyond the densest, which a small cell can make too sharp for a large ligand. Any other, and NH3, is raised by the layer's spreading pressure times its van der Waals footprint, and if it's volatile by at most its binding. Any attraction in DFT's layers is left out, unless single atoms gather into islands. A gas with a calculated vapour pressure counts as volatile above 1e-4 Pa, a sharp switch that can itself start or stop the growth. Only this cycle's own layers lend their curves, so another cycle on this face may crowd the same fragment differently. A molecule that may lie on top of the layer takes almost no room, so one that evaporates slowly can pile up past a layer. A metal complex's saddle is raised as its reactants are, and any other by the mean of its two sides. There are no hydrogen bonds between unlike species, so NH3 and H2O are hindered too much. In 5678 of our rev-vdW-DF2 calculations of a fragment or a saddle in a layer of another, made after this rule was chosen, the mean rise was 0.52 eV, and 0.80 eV by this rule, whose mean error was 0.50 eV (77% of the rises' mean size). 40% of those layers were of O, CO, Cl or F, and 75% on pure metals. A full layer can jam, since a step's products need their whole size in it, which can give a false lack of growth. Growth can be very sensitive to those sizes: making one residue 7% smaller cut one cycle's a hundredfold, and giving fragments that differ only in H their own sizes, in place of one, moved some onsets by over 200 K, in several functionals alike. The model also assumes that H crowds only H, that bare metal atoms crowd only each other, that a co-reactant's own O, N, halogen, Si, B, Al or Zn species crowd only each other (but for O beside a halide or oxide precursor), and that all the rest crowd each other. In DFT's layers those groups do crowd each other. The assumption stands in for a real layer's defects and for reactions on top of it, so the groups' amounts can add up to more than a real face holds. One further run has a single group. Where a layer was calculated in two cells, and its lone fragment binds more strongly in the wider one than in the narrower, that gain is left out, as is any smaller repulsion."}, "checks_against_measurements": ["This model missed our pass mark against published processes (70% of each outcome right, and temperatures within 50 K, better than guessing their median and 75% in order). So did an earlier version, whose cases guided its changes. It ran at its own doses, on flat faces, and is fitted to no case, but wasn't built blind to any. Growth counted, self-limited or not, at any temperature that the paper tried, unless one foreign solid stayed favoured. The figures are rev-vdW-DF2's. Its new cases are too few for a pass. Of 6 processes that grew the metal, it grew it in 3, but all of those are just old cases with one more dose. In 6 that grew an oxide or a nitride, it grew no metal, but nothing else either. For 7 precursors, its temperatures of decomposition were a mean 219 K from the published ones (42% of the absolute temperature; +162 K with its sign), or 120 K (23%; +40 K) if their carbon can become graphite, against 85 K for guessing their median. Many of the published ones are only upper bounds, and one is disputed. On the old cases, which are no test of the changes, it grew the metal in 19 of the 24 that did (RPBE in 4, and rev-vdW-DF2 in 2 if every adsorbate crowds every other), and wrongly in 3 of the 11 that didn't. It was off by 78 K (16%; +58 K) in 18 lowest reported temperatures of growth, against 47 K for guessing, and by 267 K (50%; +255 K) in 8 of decomposition, or 126 K (24%; +37 K) with graphite, against 86 K. Temperatures outside 50 to 650 °C count as those ends, and without graphite 9 of the 15 precursors didn't decompose below 650 °C. Most of the processes that grew the metal burn the ligands of Ru, Rh or Ir, and none confirms the model's growth from a chloride, or of a silicide or an aluminide.", "Against the tabulated enthalpies of 26 whole reactions of 12 precursors (halides, carbonyls and RuO₄), for each molecule of precursor, the mean absolute error was 1.57 eV (47% of the mean size) in rev-vdW-DF2, 1.59 (47%) in r²SCAN+rVV10, 1.94 (57%) in optB88-vdW and 1.76 (52%) in RPBE. Every one was too far uphill in every method, so the methods' spread doesn't show this error. VASP repeated three of them in all but RPBE, and was a further 0.05 to 0.36 eV uphill (2% to 13% of the error). In rev-vdW-DF2, 93 differences between them of over 0.3 eV (5.1 on average) were 15% off, and 95% had the right sign. So rev-vdW-DF2 missed our pass mark (0.5 eV and 15%). For 3 that burn two precursors' ligands, the mean absolute error was 5.53 eV (8.9% of the mean size) in rev-vdW-DF2, 4.46 (7.1%) in r²SCAN+rVV10, 5.67 (9.1%) in optB88-vdW and 4.88 (7.8%) in RPBE. So rev-vdW-DF2 missed our pass mark (the same).", "Against 15 barriers of small molecules on Ru, Rh, Ir and NiAl, derived from measurements (three are those of functionals that match molecular beams, one of them RPBE), the mean absolute error was 0.41 eV (46% of the mean size) in rev-vdW-DF2, 0.50 (55%) in r²SCAN+rVV10, 0.35 (39%) in optB88-vdW and 0.16 (18%) in RPBE. On average rev-vdW-DF2 put the 7 from the gas 0.56 eV (77%) too low, the 5 splittings on the surface 0.29 eV (31%) too low and the 3 recombinations 0.28 eV (22%) too high. In rev-vdW-DF2, 29 differences between them of over 0.2 eV (0.87 on average) were 58% off, and 86% had the right sign. So rev-vdW-DF2 missed our pass mark (0.2 eV and 25%, with differences under 50% off and 85% right in sign). RPBE met it. Trends between faces are barely tested. No measured case had a halogen, a precursor or a large ligand, or was on Mo or a silicide.", "Against 9 binding energies of H, O and small molecules on Ru, Rh and Ir, derived from measurements, the mean absolute error was 0.33 eV (29% of the mean size) in rev-vdW-DF2, 0.49 (43%) in r²SCAN+rVV10, 0.33 (29%) in optB88-vdW and 0.29 (25%) in RPBE. In rev-vdW-DF2, all of them were too strong. RPBE's error is mostly that of NH₃ and two alkanes, which it binds too weakly or not at all. In rev-vdW-DF2, 7 differences between them of over 0.2 eV (0.61 on average) were 25% off, and 100% had the right sign. So rev-vdW-DF2 missed our pass mark (0.2 eV and 25%, with differences under 50% off and 85% right in sign). Trends between faces are barely tested. No measured case had a halogen, a precursor or a large ligand, or was on Mo or a compound."], "this_network": {"fragments": 99, "steps": {"with a saddle": 146, "with no saddle on their lowest proposed path": 5, "with an estimated top": 5, "dropped, since a fragment of theirs falls apart by itself": 2}, "layers": 23}, "how_steps_are_given": "Each functional's list is the reaction energy and the barrier (electronic, in eV), and log10 of the rate constant per second at 200, 300 and 400 °C. All are for the bare face, and count from reactants that lie apart, so crowding changes them. A rate is the constant times each reactant's coverage, and a landing's is for one site at its dose's pressure. The bonds and the prefactor are rev-vdW-DF2's, and the prefactor goes with the electronic barrier at 300 °C. The lists of fastest steps rank only scissions, chosen transfers and desorption, and not additions or most other reverse steps, which may be faster.", "cycle": {"simulation": "rev-vdW-DF2's at 475 °C", "outcome": "self-limited growth, off the film's composition, with solid SiO2 favoured", "its last cycle's balance for each Ni atom, to two figures, without traces but with side reactions, which an endless supply of gas can make huge": "Ni(dmap)2(g) + 60 SiHCl3(g) → 0.077 Ni3Si2(s) + 0.05 Ni2Si(s) + 0.66 NiSi(s) + CH3N(CH3)CH2C(CH3)O(g) + 0.24 CH3CHCH2(g) + 0.99 CH3NCH2(g) + 59 SiCl2(g) + 0.2 HCHO(g) + 0.84 C2H2(g) + 0.062 H2(g) + 0.31 CH3(g) + 62 HCl(g) + 0.78 H2O(g)", "route": "One closed route along that cycle's net flows, for one unit of NiSi. Others run beside it, so its net reaction needn't be the balance.", "net": {"reaction": "Ni(dmap)2(g) + SiHCl3(g) + H2(g) → NiSi(s) + CH3N(CH3)CH2C(CH3)O(g) + CH3CHCH2(g) + CH3NCH2(g) + 3 HCl(g) + H2O(g)", "electronic energy, and free energy at 200, 300 and 400 °C with each gas at 1 bar, in eV": {"rev-vdW-DF2": [2.75, -1.07, -1.79, -2.52], "r²SCAN+rVV10": [3.33, -0.48, -1.21, -1.94], "optB88-vdW": [3.1, -0.72, -1.45, -2.17], "RPBE": [1.36, -2.46, -3.19, -3.91]}, "agreement": "The functionals agree on the sign at 300 °C, where they differ by up to 1.98 eV, or 104% of its mean size.", "by_other_methods": {"about": "Enthalpy at 298 K, partly from measurement. The gases and the solid's free atoms are in each method, in Gaussians, with rev-vdW-DF2's vibrations. The atoms condense by their elements' measured enthalpies of sublimation (CRC Handbook, 2000), and a compound forms from its elements in rev-vdW-DF2. It has no spin–orbit coupling, whose lowering of a heavy atom would put deposition further downhill. No rate or simulation uses it. Against the tabulated enthalpies of 12 reductions of gaseous halides and oxides by H₂, the mean absolute error was 0.46 eV (20% of the mean size) in ωB97M-V, 0.55 (23%) in ωB97M(2) and 0.35 (15%) in CCSD(T). So ωB97M-V missed our pass mark (0.5 eV and 15%). On the 26 reactions by which the slabs' methods were checked, the mean absolute error was 0.72 eV (21% of the mean size) in ωB97M-V, 0.85 (25%) in ωB97M(2) and 0.32 (9.4%) in CCSD(T). On the 3 that burn ligands, the mean absolute error was 1.68 eV (2.7% of the mean size) in ωB97M-V, 1.68 (2.7%) in ωB97M(2) and 0.32 (2.1%) in CCSD(T) (on the 1 that gave a value). No scored case had Rh or Ir. The double hybrid ωB97M(2) can break down on Ni and Co complexes: it gives 4.0 eV for Ni(CO)4 → Ni + 4 CO, over twice CCSD(T)'s 1.9. No scored case had Co.", "enthalpy_at_25_°C_eV": {"CCSD(T)": 2.91, "ωB97M-V": 2.39, "ωB97M(2)": 3.3}}}, "doses": [{"dose": "Ni(dmap)2", "sum": "2 NiSi(s) + Ni(dmap)2(g) → Ni3Si2(s) + CH3N(CH3)CH2C(CH3)O(g) + CH3CHCH2(g) + CH3NCH2(g) + H2(g) + O*", "steps": [{"step": "Ni(dmap)2(g) → Ni(dmap)2*", "rev-vdW-DF2": [-1.5, 0.0, 3.7, 3.7, 3.6], "r²SCAN+rVV10": [-1.72, 0.0, 3.7, 3.7, 3.6], "optB88-vdW": [-1.69, 0.0, 3.7, 3.7, 3.6], "RPBE": [0.05, 0.05, -3.4, -3.0, -2.7]}, {"step": "Ni(dmap)2* → Ni(CH3N(CH3)CH2C(CH3)O)(dmap)* + H*", "note": "Its top isn't a converged saddle, but is held where a learned potential's was.", "rev-vdW-DF2": [-1.56, 0.63, 9.0, 9.9, 10.6], "r²SCAN+rVV10": [-1.64, 0.41, 11.4, 11.9, 12.3], "optB88-vdW": [-1.55, 0.57, 9.7, 10.5, 11.0], "RPBE": [-0.99, 0.69, 8.4, 9.4, 10.1], "log10_prefactor": 15.5}, {"step": "Ni(CH3N(CH3)CH2C(CH3)O)(dmap)* → Ni(dmap)* + CH3N(CH3)CH2C(CH3)O*", "rev-vdW-DF2": [-1.32, 9.0, 9.7, 10.2], "r²SCAN+rVV10": [-1.32, 0.45, 8.2, 9.0, 9.6], "optB88-vdW": [-1.23, 0.39, 8.9, 9.6, 10.1], "RPBE": [-1.33, 0.4, 8.7, 9.5, 10.0], "bonds_at_the_saddle": "Ni–O 2.02 Å", "log10_prefactor": 13.0}, {"step": "Ni(dmap)* → Ni* + dmap*", "note": "Its lowest proposed path had no saddle. Any further barrier is the height of a pose on that path over the lowest one.", "rev-vdW-DF2": [0.15, 0.58, 8.5, 9.6, 10.4], "r²SCAN+rVV10": [0.15, 0.64, 7.9, 9.1, 10.0], "optB88-vdW": [0.18, 0.56, 8.7, 9.8, 10.6], "RPBE": [0.2, 0.3, 10.8, 11.3, 11.6], "log10_prefactor": 14.7}, {"step": "dmap* → CH3N(CH3)CHCH(CH3)O* + H*", "rev-vdW-DF2": [0.61, 1.4, 1.0, 3.3, 5.0], "r²SCAN+rVV10": [0.58, 1.5, 0.0, 2.5, 4.3], "optB88-vdW": [0.56, 1.38, 1.2, 3.6, 5.2], "RPBE": [0.48, 1.07, 4.5, 6.3, 7.5], "bonds_at_the_saddle": "C–H 2.03 Å", "log10_prefactor": 15.7}, {"step": "CH3N(CH3)CHCH(CH3)O* → CH3N(CH2)CHCH(CH3)O* + H*", "note": "Its lowest proposed path had no saddle. Any further barrier is the height of a pose on that path over the lowest one.", "rev-vdW-DF2": [-0.25, 0.82, 5.1, 6.5, 7.5], "r²SCAN+rVV10": [-0.42, 0.79, 5.4, 6.8, 7.8], "optB88-vdW": [-0.24, 0.83, 4.9, 6.4, 7.5], "RPBE": [-0.11, 0.89, 4.4, 6.0, 7.1], "log10_prefactor": 13.7}, {"step": "CH3N(CH2)CHCH(CH3)O* → CH3CH(O)CHN(CH2)CH2* + H*", "rev-vdW-DF2": [-0.01, 0.86, 4.3, 5.7, 6.7], "r²SCAN+rVV10": [-0.05, 0.83, 4.6, 5.9, 6.8], "optB88-vdW": [-0.05, 0.85, 4.4, 5.8, 6.7], "RPBE": [0.04, 0.94, 3.5, 5.0, 6.1], "bonds_at_the_saddle": "C–H 1.86 Å", "log10_prefactor": 13.2}, {"step": "CH3CH(O)CHN(CH2)CH2* → CH3CHCHN(CH2)CH2* + O*", "rev-vdW-DF2": [0.14, 1.05, 2.9, 4.8, 6.2], "r²SCAN+rVV10": [0.13, 1.07, 2.7, 4.7, 6.0], "optB88-vdW": [0.09, 1.04, 3.0, 4.9, 6.2], "RPBE": [0.03, 1.2, 1.3, 3.5, 5.0], "bonds_at_the_saddle": "C–O 2.02 Å", "log10_prefactor": 14.1}, {"step": "CH3N(CH3)CH2C(CH3)O* → CH3N(CH3)CH2C(CH3)O(g)", "rev-vdW-DF2": [1.9, 1.9, 1.4, 4.7, 7.0], "r²SCAN+rVV10": [2.09, 2.09, -0.7, 3.0, 5.6], "optB88-vdW": [2.01, 2.01, 0.3, 3.8, 6.2], "RPBE": [0.32, 0.32, 13.0, 13.1, 13.1], "log10_prefactor": 21.4}, {"step": "CH3CHCHN(CH2)CH2* → CH2CHCHN(CH2)CH2* + H*", "rev-vdW-DF2": [0.62, 1.22, 1.5, 3.6, 5.0], "r²SCAN+rVV10": [0.58, 1.3, 0.7, 2.9, 4.4], "optB88-vdW": [0.56, 1.2, 1.8, 3.7, 5.1], "RPBE": [0.68, 1.16, 2.2, 4.1, 5.4], "bonds_at_the_saddle": "C–H 1.65 Å", "log10_prefactor": 14.3}, {"step": "CH2CHCHN(CH2)CH2* → CH2NCH2* + CH2CHCH*", "rev-vdW-DF2": [0.0, 1.41, -0.2, 2.2, 4.0], "r²SCAN+rVV10": [-0.12, 1.51, -1.4, 1.3, 3.1], "optB88-vdW": [-0.03, 1.39, 0.0, 2.4, 4.1], "RPBE": [-0.05, 1.33, 0.6, 2.9, 4.5], "bonds_at_the_saddle": "C–N 2.02 Å", "log10_prefactor": 14.6}, {"step": "CH2NCH2* + H* → CH3NCH2*", "rev-vdW-DF2": [-0.17, 0.61, 7.0, 8.1, 8.9], "r²SCAN+rVV10": [0.0, 0.78, 5.1, 6.5, 7.5], "optB88-vdW": [-0.22, 0.59, 7.2, 8.2, 9.0], "RPBE": [-0.42, 0.47, 8.4, 9.3, 9.9], "bonds_at_the_saddle": "C–H 1.77 Å", "log10_prefactor": 13.4}, {"step": "CH2CHCH* + H* → CH3CHCH*", "rev-vdW-DF2": [-0.1, 0.98, 2.8, 4.6, 5.9], "r²SCAN+rVV10": [0.04, 1.16, 0.9, 3.0, 4.5], "optB88-vdW": [-0.08, 1.03, 2.3, 4.2, 5.5], "RPBE": [-0.33, 1.03, 2.3, 4.2, 5.5], "bonds_at_the_saddle": "C–H 1.74 Å", "log10_prefactor": 13.2}, {"step": "CH3CHCH* + H* → CH3CHCH2*", "rev-vdW-DF2": [-0.3, 1.04, 1.2, 3.0, 4.3], "r²SCAN+rVV10": [-0.2, 1.16, -0.1, 1.9, 3.4], "optB88-vdW": [-0.26, 1.16, -0.1, 1.9, 3.4], "RPBE": [-0.08, 1.38, -2.4, 0.0, 1.7], "bonds_at_the_saddle": "C–H 1.70 Å", "log10_prefactor": 12.2}, {"step": "CH3CHCH2* → CH3CHCH2(g)", "rev-vdW-DF2": [1.07, 1.07, 7.2, 9.0, 10.3], "r²SCAN+rVV10": [1.23, 1.23, 5.4, 7.6, 9.1], "optB88-vdW": [1.1, 1.1, 6.8, 8.7, 10.1], "RPBE": [0.33, 0.33, 13.0, 13.1, 13.1], "log10_prefactor": 18.4}, {"step": "CH3NCH2* → CH3NCH2(g)", "rev-vdW-DF2": [1.36, 1.36, 3.8, 6.1, 7.8], "r²SCAN+rVV10": [1.5, 1.5, 2.3, 4.9, 6.7], "optB88-vdW": [1.41, 1.41, 3.2, 5.7, 7.4], "RPBE": [0.59, 0.59, 11.9, 12.9, 13.1], "log10_prefactor": 18.1}, {"step": "2 H* → H2*", "rev-vdW-DF2": [0.52, 1.32, 0.0, 2.3, 3.9], "r²SCAN+rVV10": [0.79, 1.58, -2.8, 0.0, 1.9], "optB88-vdW": [0.54, 1.36, -0.5, 1.9, 3.5], "RPBE": [0.45, 1.36, -0.5, 1.9, 3.5], "bonds_at_the_saddle": "H–H 1.08 Å", "log10_prefactor": 13.9}, {"step": "H2* → H2(g)", "rev-vdW-DF2": [0.05, 0.05, 11.3, 11.2, 11.1], "r²SCAN+rVV10": [0.04, 0.04, 11.4, 11.3, 11.2], "optB88-vdW": [0.06, 0.06, 11.1, 11.1, 11.0], "RPBE": [-0.02, 0.0, 12.0, 11.8, 11.6], "log10_prefactor": 11.6}, {"step": "Ni* → Ni(s)", "reaction_energy_eV": {"rev-vdW-DF2": 0.28, "r²SCAN+rVV10": 0.28, "optB88-vdW": 0.23, "RPBE": 0.4}}, {"step": "3 NiSi(s) → Ni3Si2(s) + Si*", "times": "2/3", "reaction_energy_eV": {"rev-vdW-DF2": 0.52, "r²SCAN+rVV10": 0.54, "optB88-vdW": 0.48}}, {"step": "1/2 Ni(s) + Si* → 1/2 NiSi2(s)", "times": "2", "reaction_energy_eV": {"rev-vdW-DF2": -0.59, "r²SCAN+rVV10": -0.73, "optB88-vdW": -0.47, "RPBE": -0.49}}, {"step": "3/4 NiSi2(s) → 1/4 Ni3Si2(s) + Si*", "times": "4/3", "reaction_energy_eV": {"rev-vdW-DF2": 0.2, "r²SCAN+rVV10": 0.36, "optB88-vdW": 0.12, "RPBE": 0.12}}]}, {"dose": "SiHCl3", "sum": "Ni3Si2(s) + SiHCl3(g) → 3 NiSi(s) + HCl(g) + 2 Cl*", "steps": [{"step": "SiHCl3(g) → SiHCl3*", "rev-vdW-DF2": [-0.39, 0.0, 4.8, 4.8, 4.7], "r²SCAN+rVV10": [-0.41, 0.0, 4.8, 4.8, 4.8], "optB88-vdW": [-0.5, 0.0, 4.8, 4.8, 4.8], "RPBE": [0.23, 0.23, -1.2, -0.5, 0.0]}, {"step": "SiHCl3* → SiHCl2* + Cl*", "rev-vdW-DF2": [-0.91, 0.49, 7.2, 8.1, 8.7], "r²SCAN+rVV10": [-1.03, 0.64, 5.6, 6.8, 7.6], "optB88-vdW": [-0.9, 0.49, 7.2, 8.1, 8.7], "RPBE": [-0.74, 0.87, 3.2, 4.7, 5.9], "bonds_at_the_saddle": "Si–Cl 2.23 Å", "log10_prefactor": 12.4}, {"step": "SiHCl2* → SiHCl* + Cl*", "rev-vdW-DF2": [-0.04, 0.71, 4.9, 6.2, 7.1], "r²SCAN+rVV10": [0.0, 0.84, 3.5, 5.0, 6.1], "optB88-vdW": [-0.02, 0.79, 4.0, 5.5, 6.5], "RPBE": [-0.05, 0.85, 3.4, 5.0, 6.1], "bonds_at_the_saddle": "Cl–Si 2.28 Å", "log10_prefactor": 12.4}, {"step": "SiHCl* → SiH* + Cl*", "rev-vdW-DF2": [-0.26, 0.27, 9.8, 10.3, 10.6], "r²SCAN+rVV10": [-0.34, 0.29, 9.5, 10.1, 10.4], "optB88-vdW": [-0.24, 0.31, 9.4, 9.9, 10.3], "RPBE": [-0.2, 0.38, 8.6, 9.3, 9.8], "bonds_at_the_saddle": "Si–Cl 2.50 Å", "log10_prefactor": 12.6}, {"step": "SiH* → Si* + H*", "note": "Its lowest proposed path only rose, with no saddle, so the barrier is a lower bound for that path.", "rev-vdW-DF2": [-0.28, 0.14, 11.8, 12.0, 12.2], "r²SCAN+rVV10": [-0.3, 0.19, 11.3, 11.6, 11.8], "optB88-vdW": [-0.32, 0.14, 11.8, 12.0, 12.2], "RPBE": [-0.33, 0.14, 11.8, 12.0, 12.1], "log10_prefactor": 13.2}, {"step": "Ni3Si2(s) + Si* → 3 NiSi(s)", "reaction_energy_eV": {"rev-vdW-DF2": -0.52, "r²SCAN+rVV10": -0.54, "optB88-vdW": -0.48}}, {"step": "Cl* + H* → HCl*", "rev-vdW-DF2": [1.38, 1.63, -3.2, -0.4, 1.7], "r²SCAN+rVV10": [1.62, 1.89, -6.0, -2.6, -0.3], "optB88-vdW": [1.44, 1.69, -3.9, -0.9, 1.2], "RPBE": [1.24, 1.66, -3.6, -0.6, 1.4], "bonds_at_the_saddle": "Cl–H 1.53 Å", "log10_prefactor": 14.0}, {"step": "HCl* → HCl(g)", "rev-vdW-DF2": [0.2, 0.2, 12.0, 12.2, 12.3], "r²SCAN+rVV10": [0.2, 0.2, 12.0, 12.2, 12.3], "optB88-vdW": [0.23, 0.23, 11.7, 11.9, 12.1], "RPBE": [-0.01, 0.0, 13.0, 13.1, 13.1], "log10_prefactor": 13.9}]}, {"dose": "H2", "sum": "2 H2(g) + 2 Cl* + O* → 2 HCl(g) + H2O(g)", "steps": [{"step": "H2(g) → H2*", "times": "2", "rev-vdW-DF2": [-0.05, 0.0, 5.8, 5.7, 5.7], "r²SCAN+rVV10": [-0.04, 0.0, 5.8, 5.7, 5.7], "optB88-vdW": [-0.06, 0.0, 5.8, 5.7, 5.7], "RPBE": [0.02, 0.02, 5.8, 5.7, 5.7]}, {"step": "H2* → 2 H*", "times": "2", "rev-vdW-DF2": [-0.52, 0.8, 1.8, 3.0, 3.9], "r²SCAN+rVV10": [-0.79, 0.79, 1.9, 3.2, 4.0], "optB88-vdW": [-0.54, 0.83, 1.5, 2.8, 3.7], "RPBE": [-0.45, 0.91, 0.6, 2.1, 3.1], "bonds_at_the_saddle": "H–H 1.08 Å", "log10_prefactor": 10.1}, {"step": "Cl* + H* → HCl*", "times": "2", "values": "as above"}, {"step": "HCl* → HCl(g)", "times": "2", "values": "as above"}, {"step": "H* + O* → OH*", "rev-vdW-DF2": [-0.78, 0.72, 5.7, 6.9, 7.8], "r²SCAN+rVV10": [-0.86, 0.81, 4.8, 6.1, 7.1], "optB88-vdW": [-0.68, 0.81, 4.7, 6.1, 7.1], "RPBE": [-0.75, 0.88, 4.0, 5.5, 6.6], "bonds_at_the_saddle": "O–H 1.48 Å", "log10_prefactor": 13.3}, {"step": "OH* + H* → H2O*", "rev-vdW-DF2": [1.16, 1.65, -4.2, -1.2, 0.8], "r²SCAN+rVV10": [1.35, 1.85, -6.3, -3.0, -0.6], "optB88-vdW": [1.26, 1.77, -5.5, -2.4, -0.1], "RPBE": [1.13, 1.73, -5.1, -2.0, 0.2], "bonds_at_the_saddle": "O–H 1.32 Å", "log10_prefactor": 13.2}, {"step": "H2O* → H2O(g)", "rev-vdW-DF2": [0.26, 0.26, 12.7, 13.0, 13.1], "r²SCAN+rVV10": [0.35, 0.35, 11.8, 12.2, 12.5], "optB88-vdW": [0.25, 0.25, 12.9, 13.1, 13.1], "RPBE": [-0.05, 0.0, 13.0, 13.1, 13.1], "log10_prefactor": 15.3}]}]}, "competing_reactions": {"fastest_steps_of_each_reactant_and_ligand": {"Ni(dmap)2*": [{"step": "Ni(dmap)2* → Ni(CH3N(CH3)CH2C(CH3)O)(dmap)* + H*", "values": "as above"}, {"step": "Ni(dmap)2* → Ni(dmap)* + dmap*", "rev-vdW-DF2": [-3.48, 0.68, 6.1, 7.3, 8.2], "r²SCAN+rVV10": [-3.6, 0.48, 8.3, 9.1, 9.7], "optB88-vdW": [-3.34, 0.61, 6.8, 7.9, 8.7], "RPBE": [-3.08, 0.76, 5.3, 6.6, 7.6], "bonds_at_the_saddle": "Ni–N 2.08 Å", "log10_prefactor": 13.3}, {"step": "Ni(dmap)2* → Ni(dmap)2(g)", "rev-vdW-DF2": [1.5, 1.5, 3.5, 6.0, 7.8], "r²SCAN+rVV10": [1.72, 1.72, 1.2, 4.1, 6.2], "optB88-vdW": [1.69, 1.69, 1.5, 4.4, 6.4], "RPBE": [-0.05, 0.0, 13.0, 13.1, 13.1], "log10_prefactor": 19.3}], "SiHCl3*": [{"step": "SiHCl3* → SiHCl3(g)", "rev-vdW-DF2": [0.39, 0.39, 12.4, 12.9, 13.1], "r²SCAN+rVV10": [0.41, 0.41, 12.2, 12.7, 13.1], "optB88-vdW": [0.5, 0.5, 11.2, 11.9, 12.4], "RPBE": [-0.23, 0.0, 13.0, 13.1, 13.1], "log10_prefactor": 16.3}, {"step": "SiHCl3* → SiCl3* + H*", "rev-vdW-DF2": [-0.8, 0.51, 7.4, 8.2, 8.8], "r²SCAN+rVV10": [-0.97, 0.61, 6.4, 7.4, 8.1], "optB88-vdW": [-0.78, 0.55, 7.0, 7.9, 8.5], "RPBE": [-0.62, 0.66, 5.8, 6.9, 7.7], "bonds_at_the_saddle": "Si–H 1.61 Å", "log10_prefactor": 12.7}, {"step": "SiHCl3* → SiHCl2* + Cl*", "values": "as above"}], "H2*": [{"step": "H2* → H2(g)", "values": "as above"}, {"step": "H2* → 2 H*", "values": "as above"}], "dmap*": [{"step": "dmap* → CH3N(CH3)CHCH(CH3)O* + H*", "values": "as above"}, {"step": "dmap* → CH3N(CH3)CH2C(CH3)O* + H*", "rev-vdW-DF2": [0.61, 1.6, -1.9, 0.8, 2.7], "r²SCAN+rVV10": [0.63, 1.58, -1.7, 0.9, 2.8], "optB88-vdW": [0.57, 1.58, -1.8, 0.9, 2.8], "RPBE": [0.76, 1.6, -1.9, 0.8, 2.7], "bonds_at_the_saddle": "C–H 2.25 Å", "log10_prefactor": 14.8}]}, "the_precursor_alone": {"about": "One dose and purge of the precursor on the clean face at 400 °C, in rev-vdW-DF2's simulation.", "gases_given_off_less_taken_up_per_nm2": {"H2(g)": 11, "CH3NCH2(g)": 10, "Ni(dmap)2(g)": -10, "CH3N(CH3)CH2C(CH3)O(g)": 10, "CH3CHCH2(g)": 9.8, "C2H2(g)": 0.2, "C2H4(g)": 0.029}, "left_on_each_nm2": {"O*": 10, "CH2CHCH*": 0.27}, "one_of_its_routes": "1/3 NiSi2(s) + Ni(dmap)2(g) → 2/3 Ni2Si(s) + CH3N(CH3)CH2C(CH3)O(g) + CH3CHCH2(g) + CH3NCH2(g) + H2(g) + O*", "steps": [{"step": "Ni(dmap)2(g) → Ni(dmap)2*", "values": "as above"}, {"step": "Ni(dmap)2* → Ni(CH3N(CH3)CH2C(CH3)O)(dmap)* + H*", "values": "as above"}, {"step": "Ni(CH3N(CH3)CH2C(CH3)O)(dmap)* → Ni(dmap)* + CH3N(CH3)CH2C(CH3)O*", "values": "as above"}, {"step": "Ni(dmap)* → Ni* + dmap*", "values": "as above"}, {"step": "dmap* → CH3N(CH3)CHCH(CH3)O* + H*", "values": "as above"}, {"step": "CH3N(CH3)CHCH(CH3)O* → CH3N(CH2)CHCH(CH3)O* + H*", "values": "as above"}, {"step": "CH3N(CH2)CHCH(CH3)O* → CH3CH(O)CHN(CH2)CH2* + H*", "values": "as above"}, {"step": "CH3CH(O)CHN(CH2)CH2* → CH3CHCHN(CH2)CH2* + O*", "values": "as above"}, {"step": "CH3N(CH3)CH2C(CH3)O* → CH3N(CH3)CH2C(CH3)O(g)", "values": "as above"}, {"step": "CH3CHCHN(CH2)CH2* → CH2CHCHN(CH2)CH2* + H*", "values": "as above"}, {"step": "CH2CHCHN(CH2)CH2* → CH2NCH2* + CH2CHCH*", "values": "as above"}, {"step": "CH2NCH2* + H* → CH3NCH2*", "values": "as above"}, {"step": "CH2CHCH* + H* → CH3CHCH*", "values": "as above"}, {"step": "CH3CHCH* + H* → CH3CHCH2*", "values": "as above"}, {"step": "CH3CHCH2* → CH3CHCH2(g)", "values": "as above"}, {"step": "CH3NCH2* → CH3NCH2(g)", "values": "as above"}, {"step": "2 H* → H2*", "values": "as above"}, {"step": "H2* → H2(g)", "values": "as above"}, {"step": "Ni* → Ni(s)", "values": "as above"}, {"step": "2/3 NiSi2(s) → 1/3 Ni2Si(s) + Si*", "times": "2", "reaction_energy_eV": {"rev-vdW-DF2": 0.22, "r²SCAN+rVV10": 0.38, "optB88-vdW": 0.13, "RPBE": 0.14}}, {"step": "1/2 Ni(s) + Si* → 1/2 NiSi2(s)", "times": "2", "values": "as above"}]}, "by_thermodynamics": {"about": "Each reactant's most favourable overall reaction by itself or with the film, whatever its rate, among the calculated solids and this network's gases, by rev-vdW-DF2's free energy at 300 °C.", "Ni(dmap)2": {"reaction": "27/2 NiSi2(s) + Ni(dmap)2(g) → 1/2 Si3N4(s) + 29/2 NiSi(s) + SiO2(s) + 10 SiC(s) + 12 H2(g)", "electronic energy, and free energy at 200, 300 and 400 °C with each gas at 1 bar, in eV": {"rev-vdW-DF2": [-12.47, -20.58, -21.72, -22.88], "r²SCAN+rVV10": [-12.01, -20.13, -21.27, -22.43], "optB88-vdW": [-14.07, -22.19, -23.32, -24.49], "RPBE": [-8.52, -16.64, -17.78, -18.94]}, "agreement": "The functionals agree on the sign at 300 °C, where they differ by up to 5.54 eV, or 26% of its mean size."}, "SiHCl3": {"reaction": "SiHCl3(g) → 1/4 Si(s) + 3/4 SiCl4(g) + 1/2 H2(g)", "electronic energy, and free energy at 200, 300 and 400 °C with each gas at 1 bar, in eV": {"rev-vdW-DF2": [-0.01, -0.08, -0.09, -0.1], "r²SCAN+rVV10": [0.0, -0.07, -0.08, -0.09], "optB88-vdW": [0.0, -0.06, -0.07, -0.09], "RPBE": [0.08, 0.01, 0.0, -0.01]}, "agreement": "The functionals disagree on the sign at 300 °C, where they differ by up to 0.09 eV."}, "H2": "none"}, "decomposition_in_the_gas": {"method": "Single points in Gaussian bases in our DFT code, on PBE0-D3(BJ) structures, for the single steps that a search with the learned potential OrbMol-v2 found likeliest. Saddles have transition-state theory's rates, and bonds that break without one a ceiling, from rejoining at every collision. The rates are for 10 Pa of the vapour in 100 Pa of N2, and are forward ones alone, so less is lost where the products rejoin. Surfaces, chains and routes of several steps aren't counted, and can be far faster. Against 5 measured rates of silanes' and aluminium alkyls' eliminations at high pressure, the rates were off by a mean factor of 18.1 in ωB97M-V, 19.8 in PBE0-D3(BJ) and 86.0 in r²SCAN-D4. As free-energy barriers, in ωB97M-V, 8 differences between them of over 0.2 eV (0.68 on average) were 29% off, and 100% had the right sign. So ωB97M-V missed our pass mark (tenfold, with differences under 50% off and 85% right in sign). No transition metal's rate was checked, nor the slowing at low pressure. These rates aren't in the simulation.", "Ni(dmap)2": {"fastest_at_400_°C": "Ni(dmap)2 → NiH(dmap) + CH3N(CH3)CH2C(CH3)O", "doubts": ["Some of these results are doubtful; see the notes after them."], "log10 of the calculated channels' forward rate per second at 200, 300 and 400 °C": {"ωB97M-V": [-4.7, -1.4, 0.9], "PBE0-D3(BJ)": [-3.3, -0.3, 1.9], "r²SCAN-D4": [-3.3, 0.2, 2.5], "ωB97M(2)": [-8.7, -3.2, 0.1], "CCSD(T)": [-6.8, -1.6, 0.8]}, "notes_on_the_results": {"doubts": ["The total lacks Ni(dmap)2 → Ni(dmap)(CH3) + CH3N(CH3)CH2CHO, which has no rate but may be faster.", "The fastest channel, Ni(dmap)2 → NiH(dmap) + CH3N(CH3)CH2C(CH3)O, needs a change of spin, so its real rate may be lower by many powers of ten.", "ωB97M-V's energy of Ni(dmap)2 → NiH(dmap) + CH3N(CH3)CH2C(CH3)O is 44 kJ/mol below CCSD(T)'s 293 (both electronic), so the main value is unsure.", "The energy of Ni(dmap)2 → NiH(dmap) + CH3N(CH3)CH2C(CH3)O by ωB97M(2) lies 49 kJ/mol outside the other functionals' 243 to 262 (all electronic). Either side may be wrong."]}}, "SiHCl3": {"fastest_at_400_°C": "SiHCl3 → SiCl2 + HCl", "log10 of the calculated channels' forward rate per second at 200, 300 and 400 °C": {"ωB97M-V": [-18.0, -12.5, -8.6], "PBE0-D3(BJ)": [-16.2, -11.0, -7.4], "r²SCAN-D4": [-15.6, -10.5, -7.0], "ωB97M(2)": [-18.8, -13.1, -9.2], "CCSD(T)": [-18.4, -12.8, -8.9]}}, "H2": {"fastest_at_400_°C": "H2 → 2 H", "log10 of a ceiling on the calculated channels' forward rate per second at 200, 300 and 400 °C": {"ωB97M-V": [-39.8, -31.6, -25.8], "PBE0-D3(BJ)": [-38.0, -30.1, -24.5], "r²SCAN-D4": [-39.4, -31.3, -25.6], "ωB97M(2)": [-39.8, -31.6, -25.8], "CCSD(T)": [-40.2, -31.9, -26.1]}}}}, "simulated_growth": {"about": "Simulated every 25 °C. Growth is the metal's atoms a nm² in the last cycle, and counts from 0.15. It's unlimited, as in chemical vapour deposition, if it's over 30 or if a dose of the precursor by itself still deposits over a quarter as much after 200 to 1,900 s of it, on the shared steps, which lack any traps or routes that this cycle's add. That deposit may then still be changing, by tenfold or more. What one reactant deposits otherwise is named at about that share, and etching is a net loss of the metal. Such rates assume an endless supply of gas. Self-limited growth needn't be saturated, since the cycle may clear the residues that stop a reactant by itself. A window is where growth is self-limited, the metal's share of the deposit is within 9 at.% of the film's, the precursor doesn't go on depositing with its residues, and no foreign solid is named. One is named only if it's favoured at the end of every dose (in unlimited growth, of the precursor's), among the elements and the incomplete set of compounds, nearly all binary, that were calculated. The face also has to hold over one atom a nm² of each of its foreign elements, even if only in whole ligands, so a solid may be favoured within a window too. Of several, the one that gains most for each of its atoms is named, though another may be more stable. All four functionals put every checked deposition from a halide, a carbonyl or RuO4 too far uphill, by about half of its enthalpy's mean size, so a lack of growth, or etching, may be false even where they agree.", "doubt": "Any metal from the precursor by itself grows at this compound face's rates, though it would soon cover the face, so such growth may be false. The precursor's carbon has no sink in the model's main runs, so any that stays shuts the face, and limits the growth by assumption. A lack of deposition by the precursor alone, or a window's upper end, is therefore no sign that it's stable. In the other limit, if its carbon can also become graphite with no barrier, which may be too easy, the precursor alone still stops up to 650 °C in rev-vdW-DF2. Other residues, or fragments that don't reach bare C, can still shut the face, so that is no sign of stability either. Near or below the simulated amounts of Cl* and O*, DFT's layers rebuild the face or react, so their saturation is unsure, and a real face may go on reacting.", "rev-vdW-DF2": {"outcomes": {"50 to 450 °C": "no growth of NiSi2, with solid SiO2 favoured", "475 to 550 °C": "self-limited growth, off the film's composition, with solid SiO2 favoured", "575 to 650 °C": "unlimited growth, off the film's composition, with solid SiO2 favoured"}, "°C": [100, 150, 200, 250, 300, 350, 400], "Ni in a cycle": [0, 0, 0.0051, 0, 0, 0.0055, 0.025], "Si in a cycle": [0, 0.011, 0, 0.036, 0, 0.0055, 0.025], "Ni from the precursor alone, with no sink for its carbon": [0, 0, 0, 0.021, 0, 0, 0.005], "Ni from the precursor alone, if its residues can form solids, and its carbon graphite, with no barrier": [0, 0, 0, 0.021, 0, 0, 0], "still_changing_in_the_last_cycle": "175 and 225 °C", "earlier_cycles_that_did_grow_where_the_last_doesn't,_if_ten_or_more": {"250 °C": 18, "275 °C": 13, "300 °C": 12}, "C left in broken ligands by its first dose": [6.4, 12, 17, 12, 6.0, 2.5, 0.86], "at_400_°C_where_the_cycles_give_no_growth": {"left_on_each_nm2": {"O*": 11, "Cl*": 1.1}, "most_limiting_step": "OH* + H* → H2O*, in the dose and purge of H2. Its barrier on the bare face is 1.65 eV. Made ten times faster both ways, it raises the growth a few cycles later from 0.025 to 0.36, the most of 29 tried that pile up no residue. Over the last 20 of 200 more cycles the mean growth is 0.36 with that haste, and 0.025 without."}}, "r²SCAN+rVV10": {"outcomes": {"50 to 450 °C": "no growth of NiSi2, with solid SiO2 favoured", "475 to 500 °C": "self-limited growth, with solid SiO2 favoured", "525 to 650 °C": "self-limited growth, off the film's composition, with solid SiO2 favoured"}, "°C": [100, 150, 200, 250, 300, 350, 400], "Ni in a cycle": [0, 0, 0, 0.023, 0.0091, 0.041, 0.046], "Si in a cycle": [0, 0, 0, 0.013, 0.034, 0.082, 0.092], "Ni from the precursor alone, with no sink for its carbon": [0, 0, 0, 0, 0.024, 0, 0], "Ni from the precursor alone, if its residues can form solids, and its carbon graphite, with no barrier": [0, 0, 0, 0, 0.024, 0, 0], "still_changing_in_the_last_cycle": "250 to 275 and 350 °C", "earlier_cycles_that_did_grow_where_the_last_doesn't,_if_ten_or_more": {"300 °C": 21, "325 °C": 13, "350 °C": 13}, "C left in broken ligands by its first dose": [8.9, 10, 20, 19, 16, 5.8, 2.7], "at_400_°C_where_the_cycles_give_no_growth": {"left_on_each_nm2": {"O*": 11, "Cl*": 2.3, "Si*": 1.9}, "most_limiting_step": "OH* + H* → H2O*, in the dose and purge of H2. Its barrier on the bare face is 1.85 eV. Made ten times faster both ways, it raises the growth a few cycles later from 0.046 to 0.42, the most of 26 tried that pile up no residue. Over the last 20 of 200 more cycles the mean growth is 0.41 with that haste, and 0.046 without."}}, "optB88-vdW": {"outcomes": {"50 to 525 °C": "no growth of NiSi2, with solid SiO2 favoured", "550 to 650 °C": "unlimited growth, off the film's composition, with solid SiO2 favoured"}, "°C": [100, 150, 200, 250, 300, 350, 400], "Ni in a cycle": [0, 0, 0.02, 0.0056, 0, 0, 0], "Si in a cycle": [0, 0, 0, 0.011, 0, 0, 0], "Ni from the precursor alone, with no sink for its carbon": [0, 0, 0, 0.027, 0.013, 0.014, 0.019], "Ni from the precursor alone, if its residues can form solids, and its carbon graphite, with no barrier": [0, 0, 0, 0.027, 0.013, 0.014, 0.019], "still_changing_in_the_last_cycle": "175 and 225 to 275 °C", "earlier_cycles_that_did_grow_where_the_last_doesn't,_if_ten_or_more": {"250 °C": 16, "275 °C": 15, "300 °C": 13, "325 °C": 11}, "C left in broken ligands by its first dose": [6.4, 16, 20, 18, 7.1, 6.2, 3.5], "at_400_°C_where_the_cycles_give_no_growth": {"left_on_each_nm2": {"O*": 11, "Cl*": 2.1}, "most_limiting_step": "OH* + H* → H2O*, in the dose and purge of H2. Its barrier on the bare face is 1.77 eV. Made ten times faster both ways, it raises the growth a few cycles later from 0.0016 to 0.0068, the most of 38 tried that pile up no residue. Over the last 20 of 200 more cycles the mean growth is 0.0074 with that haste, and 0.0016 without."}}, "RPBE": {"outcomes": {"50 to 650 °C": "no growth of NiSi2"}, "°C": [100, 150, 200, 250, 300, 350, 400], "Ni in a cycle": [0, 0, 0, 0, 0, 0, 0], "Si in a cycle": [0, 0, 0, 0, 0, 0, 0], "Ni from the precursor alone, with no sink for its carbon": [0, 0, 0, 0, 0, 0, 0], "Ni from the precursor alone, if its residues can form solids, and its carbon graphite, with no barrier": [0, 0, 0, 0, 0, 0, 0], "C left in broken ligands by its first dose": [0, 0, 0, 0, 0, 0, 0], "at_400_°C_where_the_cycles_give_no_growth": {"left_on_each_nm2": {"Si*": 1.5}, "most_limiting_step": "Ni(dmap)2* → Ni(CH3N(CH3)CH2C(CH3)O)(dmap)* + H*, in the dose and purge of Ni(dmap)2. Its barrier on the bare face is 0.69 eV. Made ten times faster both ways, it raises the growth a few cycles later from 5.8e-05 to 0.00057, the most of 29 tried that pile up no residue. Over the last 20 of 200 more cycles the mean growth is 0.00054 with that haste, and 5.7e-05 without."}}, "rev-vdW-DF2, if every adsorbate crowds every other": {"50 to 600 °C": "no growth of NiSi2, with solid SiO2 favoured", "625 to 650 °C": "no growth of NiSi2"}, "rev-vdW-DF2, if a metal atom can join or leave the film with one halogen, as at a kink": {"50 to 450 °C": "no growth of NiSi2, with solid SiO2 favoured", "475 to 550 °C": "self-limited growth, off the film's composition, with solid SiO2 favoured", "575 to 650 °C": "unlimited growth, off the film's composition, with solid SiO2 favoured"}}, "one_simulated_cycle": {"about": "Cycle 25 of rev-vdW-DF2's simulation at 475 °C, on each nm². Only the largest amounts are given.", "doses": [{"dose": "Ni(dmap)2", "gases_given_off_less_taken_up": {"H2(g)": 0.44, "CH3N(CH3)CH2C(CH3)O(g)": 0.24, "Ni(dmap)2(g)": -0.24, "CH3NCH2(g)": 0.24, "C2H2(g)": 0.2, "CH3(g)": 0.064, "CH3CHCH2(g)": 0.058}, "left_after_its_purge": {"O*": 11}, "change_in_solids": {"NiSi(s)": -0.35, "Ni3Si2(s)": 0.12, "Ni2Si(s)": 0.12}}, {"dose": "SiHCl3", "gases_given_off_less_taken_up": {"SiHCl3(g)": -14, "SiCl2(g)": 14, "HCl(g)": 12, "H2(g)": 0.95, "HCHO(g)": 0.012, "H2O(g)": 0.012, "CH3(g)": 0.0092}, "left_after_its_purge": {"O*": 11, "Cl*": 2.4}, "change_in_solids": {"NiSi(s)": 0.61, "Ni2Si(s)": -0.12, "Ni3Si2(s)": -0.12}}, {"dose": "H2", "gases_given_off_less_taken_up": {"HCl(g)": 2.4, "H2(g)": -1.4, "H2O(g)": 0.17, "SiCl2(g)": 0.0088}, "left_after_its_purge": {"O*": 11}, "change_in_solids": {"NiSi(s)": -0.1, "Ni3Si2(s)": 0.02}}]}, "simulated_window_up_to_400_°C": {"rev-vdW-DF2": "none", "r²SCAN+rVV10": "none", "optB88-vdW": "none", "RPBE": "none", "agreement": "No functional has one.", "rev-vdW-DF2, if every adsorbate crowds every other": "none", "rev-vdW-DF2, if a metal atom can join or leave the film with one halogen, as at a kink": "none"}}